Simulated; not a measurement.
{"material": "amorphous La₀.₉Al₀.₁O₁.₅ on 3C-SiC", "family": "amorphous insulators on silicon, germanium and other cubic channels", "design": {"channel": "3C-SiC", "host": "La", "guest": "Al", "share": 0.1, "nitrogen": 0}, "what": "one cell of amorphous La₀.₉Al₀.₁O₁.₅", "formula": "Al4La34O57", "method": "Quenched from the melt with the learned potential PET-MAD, which also gave the vibrations, and relaxed with its cell in r²SCAN (our DFT code). The gap with vibrations is from one snapshot, so its difference from the gap at rest is noisy. A gap is at Γ. It passes over one filled level for every 20 anions, and up to as many empty ones that are spread over fewer than ten atoms. The optical permittivity is from r²SCAN in VASP.", "check_against_measurements": {"summary": "This method failed its check, against internal photoemission from one group on 12 channels and photoemission from seven groups on silicon. Between channels, a change in the insulator's conduction edge over the channel's valence edge was 0.68 eV off (root mean square), where 0.5 was allowed and predicting no change gives 0.70. A change of insulator was 0.69 eV off for electrons, against 0.64, and 0.87 for holes, against 0.92. Without silica, both were about twice as far off as predicting no change. Against internal photoemission, the conduction edges of insulators other than silica lay 0.5 eV too low on silicon, on average, and 0.5 eV too high on germanium. Barriers for holes were 0.7 eV too high on average, and Al₂O₃'s and HfO₂'s on silicon 0.9 to 2.3 eV too high. Nine of the alloy channels weren't compared, SiGe among them. The channel's gap, which the barrier for electrons subtracts, is unchecked, as are the density, the permittivity and the bonds.", "properties": {}}, "caveats": ["By our own rule, a cell is partly crystallised if its cations' strongest Bragg peak is over half a perfect crystal's. Glassy ones have 0.15 to 0.4 of it, and some lie between.", "The hybrid's gaps of these glasses can miss those of real films by about 2 eV either way. Silica's is 9.9 eV against a measured 8.9 (Afanas'ev and Stesmans, 2000)."], "quench_ps": 13.8, "partly_crystallised": true, "density_g_cm3": 5.907, "optical_permittivity_zz": 4.154, "gap_ev": {"r2scan": 3.929, "hse06": 4.936, "dielectric_dependent_pbe0": 5.596, "dielectric_dependent_pbe0_with_vibrations": 5.241}, "cations": {"Al": {"anions_around": 4.0, "median_bond_angstrom": 1.757}, "La": {"anions_around": 6.471, "median_bond_angstrom": 2.476}}, "largest_force_left_ev_angstrom": 0.034, "structure_from_learned_potential": {"lattice_angstrom": [[11.923, 0.0, 0.0], [0.0, 11.923, 0.0], [0.0, 0.0, 11.923]], "sites_fractional": [["La", 0.2081, 0.4185, 0.2652], ["O", 0.9934, 0.8396, 0.4266], ["La", 0.6625, 0.2489, 0.8995], ["La", 0.1453, 0.9716, 0.841], ["O", 0.6325, 0.356, 0.7388], ["La", 0.4228, 0.089, 0.6899], ["La", 0.4037, 0.6507, 0.4011], ["O", 0.6195, 0.4096, 0.4691], ["O", 0.344, 0.2924, 0.6561], ["La", 0.8947, 0.88, 0.0399], ["O", 0.0845, 0.5761, 0.2619], ["O", 0.0799, 0.6466, 0.6586], ["O", 0.2702, 0.7825, 0.492], ["La", 0.4348, 0.3563, 0.4872], ["O", 0.3392, 0.014, 0.5169], ["La", 0.1634, 0.0349, 0.151], ["O", 0.2243, 0.4553, 0.7794], ["Al", 0.9333, 0.2192, 0.8737], ["O", 0.6838, 0.5699, 0.1052], ["O", 0.8273, 0.1323, 0.8152], ["O", 0.4178, 0.0802, 0.1467], ["La", 0.6335, 0.8901, 0.5005], ["O", 0.7381, 0.7952, 0.6402], ["La", 0.1792, 0.635, 0.8454], ["La", 0.8856, 0.9885, 0.3559], ["La", 0.9432, 0.1177, 0.6377], ["O", 0.8216, 0.5542, 0.851], ["La", 0.8268, 0.412, 0.718], ["O", 0.1409, 0.1201, 0.6575], ["O", 0.3881, 0.5525, 0.6138], ["O", 0.7517, 0.7778, 0.3837], ["La", 0.7168, 0.9619, 0.7589], ["O", 0.5265, 0.9215, 0.6784], ["O", 0.4162, 0.875, 0.3331], ["La", 0.1805, 0.1609, 0.4645], ["O", 0.2386, 0.816, 0.7571], ["O", 0.8196, 0.5174, 0.3771], ["O", 0.3818, 0.437, 0.1682], ["La", 0.6749, 0.7438, 0.2033], ["La", 0.5579, 0.9851, 0.0386], ["O", 0.0774, 0.2652, 0.237], ["O", 0.0872, 0.9102, 0.0141], ["Al", 0.3811, 0.822, 0.1968], ["O", 0.9911, 0.1206, 0.4468], ["O", 0.2474, 0.604, 0.0219], ["Al", 0.2978, 0.9082, 0.4218], ["O", 0.2631, 0.8773, 0.1354], ["O", 0.7173, 0.9193, 0.1176], ["La", 0.8756, 0.7099, 0.7515], ["O", 0.0439, 0.16, 0.9504], ["O", 0.3281, 0.2481, 0.3495], ["O", 0.9934, 0.9232, 0.7176], ["La", 0.4203, 0.7489, 0.6933], ["O", 0.2085, 0.9953, 0.3403], ["O", 0.8843, 0.7232, 0.1648], ["O", 0.9928, 0.2872, 0.7573], ["O", 0.841, 0.5674, 0.6154], ["La", 0.4452, 0.4429, 0.7743], ["O", 0.4986, 0.8031, 0.11], ["La", 0.9342, 0.6713, 0.3489], ["O", 0.2948, 0.0996, 0.844], ["O", 0.8546, 0.3173, 0.9512], ["O", 0.5798, 0.0764, 0.8609], ["O", 0.966, 0.0236, 0.1855], ["La", 0.4323, 0.5926, 0.0594], ["La", 0.9401, 0.3443, 0.3866], ["O", 0.1114, 0.3584, 0.4709], ["La", 0.6788, 0.4437, 0.2609], ["La", 0.4508, 0.2707, 0.1187], ["O", 0.5109, 0.1708, 0.5261], ["La", 0.6914, 0.215, 0.4887], ["O", 0.5728, 0.2558, 0.2838], ["La", 0.6876, 0.603, 0.5072], ["La", 0.1925, 0.4955, 0.5856], ["O", 0.8618, 0.4007, 0.181], ["O", 0.8037, 0.2007, 0.2986], ["La", 0.8675, 0.5422, 0.0338], ["O", 0.854, 0.2917, 0.5555], ["O", 0.5801, 0.6051, 0.3204], ["O", 0.6559, 0.1641, 0.0933], ["O", 0.7931, 0.8415, 0.8826], ["O", 0.5292, 0.7292, 0.5303], ["O", 0.3355, 0.6827, 0.2186], ["La", 0.9243, 0.2274, 0.1274], ["O", 0.4936, 0.3537, 0.9507], ["O", 0.0208, 0.6697, 0.9564], ["O", 0.7643, 0.0406, 0.565], ["La", 0.1889, 0.2583, 0.7928], ["La", 0.102, 0.8233, 0.5881], ["Al", 0.6756, 0.1547, 0.2396], ["O", 0.2991, 0.4876, 0.4167], ["La", 0.1394, 0.7145, 0.1263], ["O", 0.6458, 0.0428, 0.3341], ["O", 0.4242, 0.6228, 0.8505], ["La", 0.446, 0.0891, 0.348]]}, "structure_after_r2scan": {"lattice_angstrom": [[12.416, 0.409, -0.345], [0.409, 11.491, 0.783], [-0.345, 0.783, 11.394]], "sites_fractional": [["La", 0.1748, 0.4222, 0.2188], ["O", 0.9582, 0.8742, 0.5028], ["La", 0.6868, 0.1824, 0.9058], ["La", 0.1781, 0.9275, 0.8787], ["O", 0.6653, 0.3408, 0.7328], ["La", 0.4254, 0.0508, 0.6722], ["La", 0.4177, 0.6496, 0.3709], ["O", 0.5917, 0.4261, 0.4468], ["O", 0.3692, 0.2579, 0.6324], ["La", 0.9047, 0.9341, 0.022], ["O", 0.0569, 0.557, 0.3604], ["O", 0.063, 0.6563, 0.6002], ["O", 0.2651, 0.7468, 0.4763], ["La", 0.4181, 0.344, 0.4438], ["O", 0.327, 0.9831, 0.503], ["La", 0.1413, 0.0731, 0.1452], ["O", 0.227, 0.442, 0.7479], ["Al", 0.9614, 0.1893, 0.8848], ["O", 0.6681, 0.6801, 0.0563], ["O", 0.8644, 0.0925, 0.8477], ["O", 0.3911, 0.1385, 0.1317], ["La", 0.6465, 0.9126, 0.5245], ["O", 0.7186, 0.8179, 0.697], ["La", 0.1578, 0.5566, 0.8845], ["La", 0.8684, 0.0154, 0.3672], ["La", 0.9435, 0.0867, 0.6508], ["O", 0.9587, 0.5598, 0.8611], ["La", 0.8581, 0.4176, 0.7437], ["O", 0.1399, 0.0684, 0.6442], ["O", 0.4049, 0.5282, 0.5741], ["O", 0.7484, 0.8047, 0.4064], ["La", 0.6559, 0.857, 0.8742], ["O", 0.469, 0.8424, 0.8033], ["O", 0.3838, 0.8795, 0.3025], ["La", 0.1636, 0.1496, 0.4446], ["O", 0.2271, 0.7471, 0.7883], ["O", 0.8031, 0.534, 0.3933], ["O", 0.5036, 0.4985, 0.1406], ["La", 0.6734, 0.8217, 0.2028], ["La", 0.4426, 0.0513, 0.9746], ["O", 0.0746, 0.2589, 0.2298], ["O", 0.0894, 0.8753, 0.06], ["Al", 0.3655, 0.8538, 0.1537], ["O", 0.9758, 0.1479, 0.4435], ["O", 0.2534, 0.4237, 0.0391], ["Al", 0.2846, 0.8884, 0.4057], ["O", 0.2851, 0.9568, 0.0579], ["O", 0.7109, 0.966, 0.0285], ["La", 0.8977, 0.741, 0.7342], ["O", 0.0797, 0.1126, 0.9478], ["O", 0.3054, 0.2381, 0.3348], ["O", 0.0179, 0.8952, 0.7597], ["La", 0.4022, 0.7114, 0.687], ["O", 0.164, 0.9567, 0.3346], ["O", 0.9084, 0.7641, 0.1934], ["O", 0.0029, 0.2661, 0.7553], ["O", 0.8289, 0.596, 0.6214], ["La", 0.4632, 0.3963, 0.7489], ["O", 0.4935, 0.8569, 0.0945], ["La", 0.9177, 0.6834, 0.4287], ["O", 0.3068, 0.0773, 0.8271], ["O", 0.8757, 0.2922, 0.9418], ["O", 0.5797, 0.0575, 0.8051], ["O", 0.9449, 0.0587, 0.1725], ["La", 0.4808, 0.6615, 0.0169], ["La", 0.9378, 0.3693, 0.4113], ["O", 0.1256, 0.3324, 0.52], ["La", 0.6683, 0.4731, 0.2512], ["La", 0.4299, 0.3338, 0.0846], ["O", 0.5331, 0.1128, 0.5143], ["La", 0.6843, 0.241, 0.5413], ["O", 0.5366, 0.2627, 0.277], ["La", 0.6651, 0.5987, 0.5133], ["La", 0.1913, 0.5243, 0.5353], ["O", 0.8525, 0.4489, 0.183], ["O", 0.7646, 0.2443, 0.3288], ["La", 0.8875, 0.6144, 0.0543], ["O", 0.8488, 0.312, 0.5763], ["O", 0.5906, 0.657, 0.3057], ["O", 0.6898, 0.2328, 0.1012], ["O", 0.8449, 0.7836, 0.9186], ["O", 0.5243, 0.7487, 0.5326], ["O", 0.3214, 0.7128, 0.167], ["La", 0.8843, 0.2631, 0.1452], ["O", 0.4916, 0.2567, 0.9205], ["O", 0.0843, 0.5936, 0.0872], ["O", 0.779, 0.0541, 0.5462], ["La", 0.1916, 0.2455, 0.7339], ["La", 0.1243, 0.8408, 0.6002], ["Al", 0.658, 0.1871, 0.2468], ["O", 0.2967, 0.4968, 0.3535], ["La", 0.1186, 0.7275, 0.2077], ["O", 0.6477, 0.0347, 0.2945], ["O", 0.455, 0.5642, 0.8444], ["La", 0.4449, 0.0823, 0.3257]]}, "run_times": ["r²SCAN and HSE06 on the channel's crystal in our DFT code (8 atoms): 9 s on 16 vCPUs (AMD EPYC).", "melt, quench and vibrations of the glass with PET-MAD, 6 runs (95 atoms): 807 to 944 s each on 4 vCPUs (Intel Xeon).", "r²SCAN relaxation of the glass in our DFT code, 6 runs (95 atoms): 131 to 1,472 s each on 16 vCPUs (AMD EPYC, Intel Xeon).", "levels of the glass in our DFT code, once with HSE06 and twice with dielectric-dependent PBE0, 6 runs (95 atoms): 270 to 1,296 s each on 16 vCPUs (AMD EPYC, Intel Xeon).", "melt and quench of the insulator on the channel with PET-MAD, 10 runs (225 atoms): 466 to 1,820 s each on 16 vCPUs (AMD EPYC, Intel Xeon).", "r²SCAN relaxation of the stack in our DFT code, 10 runs (225 atoms): 111 to 300 s each on 16 vCPUs (AMD EPYC, Intel Xeon)."]}